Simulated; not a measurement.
{"formula": "SiSeS", "space_group": "Ima2", "property": "relaxed structure and formation energy", "method": {"name": "r²SCAN+rVV10", "program": "dft", "known_error": "On crystals of molecules or chains in our tests, it missed measured formation enthalpies by 0.07 eV per atom and volumes by 3% on average. Its competing phases and elements may have used one too. Put on one zero, their energies agreed within 0.13 meV per atom in nine of ten, but about one magnetic run in fifty ended in another state."}, "notes": ["A learned potential took the relaxation's first steps, and DFT finished it. No distortion of lower symmetry was looked for, except any that an order of spins or orbitals brings, so the crystal may be unstable against one.", "The hull is built from a list of measured and predicted phases of these elements, in the same method. Most of those were relaxed by a learned potential and then loosely by DFT, which in a few left the potential's cell as it was.", "The formation energy is relative to diamond Si, trigonal Se and orthorhombic S₈.", "The gap in r²SCAN+rVV10 is typically 20 to 30% too narrow, by our tests."], "structure": {"cell": {"a": 5.67, "b": 9.736, "c": 5.747}, "sites": [["Si", "4a", 0, 0, 0], ["Se", "4b", 0.25, 0.1278, 0.2209], ["S", "4b", 0.25, 0.6118, 0.2947]], "relaxed_in": "r²SCAN+rVV10", "before_relaxation": {"source": "a calculated one from the Open Quantum Materials Database", "space_group": "Ima2", "cell": {"a": 5.735, "b": 10.232, "c": 5.939}, "sites": [["Si", "4a", 0, 0, 0], ["Se", "4b", 0.25, 0.1255, 0.2117], ["S", "4b", 0.25, 0.6065, 0.3001]]}}, "values": {"formation_energy_eV_per_atom": -0.611, "energy_above_hull_meV_per_atom": 18, "cohesive_energy_eV_per_atom": 4.14, "band_gap_eV": 2.54, "gap_is_direct": false, "least_direct_gap_eV": 2.79, "density_g_per_cm3": 2.91, "volume_Å3_per_atom": 26.44, "magnetic_order": "none", "dimensions_of_bonding": 1, "is_polar": true, "nearest_neighbours_Å": {"Si–S": 2.14, "Si–Se": 2.27}, "neighbours": {"Si": "2 S at 2.14 Å and 2 Se at 2.27 Å [SiS₂Se₂ tetrahedron, angles 100 to 116°]", "Se": "2 Si at 2.27 Å (77° apart)", "S": "2 Si at 2.14 Å (83° apart)"}, "shortest_distances_of_other_pairs_Å": {"Si–Si": 2.83}, "lowest_mixture_of_other_formulas": [{"formula": "SiS2", "space_group": "P2_1/c", "share_of_atoms": 0.5, "formation_energy_eV_per_atom": -0.753, "structure_is_from": "the Materials Project"}, {"formula": "SiSe2", "space_group": "P2_1/c", "share_of_atoms": 0.5, "formation_energy_eV_per_atom": -0.504, "structure_is_by_analogy": true}], "energy_above_that_mixture_meV_per_atom": 18}, "measured": ["Measured on SiSSe (phase not stated): density 2.63 g/cm³ (orthorhombic, shock-synthesised)."], "notes_on_the_results": {"notes": ["Through its 2 Se and 2 S, Si shares edges with 2 Si.", "The strongest bonds, judged by their lengths, form chains, and the shortest contact between those is Se–Se at 3.73 Å.", "The SiS₂ in the mixture lies 7 meV per atom below a measured form, which is in space group Ibam (COD 1010272).", "The SiSe₂ in the mixture lies 15 meV per atom below a measured form, which is in space group Ibam (COD 2107125).", "Another structure of this formula, one from OQMD in space group C2/m, lies 3 meV per atom below the crystal, which counts as a tie, and has nearly the same volume.", "No moments survive from a start with parallel spins.", "The band gap is indirect, from a point near k = (0, 0, 0.57) to a point near k = (0.07, 1, 0). The least direct gap lies at the zone-boundary point k = (0, 1, 0). Here k is in the reciprocal axes of the conventional cell."]}, "run_times": {"relaxation_and_ground_state": ["The learned potential PET-MAD, first guess at the structure, which DFT may not use (6 atoms): 17 s on 4 vCPUs (AMD EPYC).", "r²SCAN+rVV10 single point (6 atoms, 72 k-points, spin-polarised): 9 s on 4 vCPUs (AMD EPYC).", "r²SCAN+rVV10 relaxation (6 atoms, 72 k-points, 9 steps): 13 s on 4 vCPUs (AMD EPYC).", "r²SCAN+rVV10 relaxation (6 atoms, 245 k-points, 2 steps): 5 s on 16 vCPUs (AMD EPYC).", "r²SCAN+rVV10 single point with band energies, 2 runs (6 atoms, 72 k-points): 6 s (bands at 11 k-points) and 12 s (bands at 78 k-points) on 4 vCPUs (AMD EPYC).", "Together these used 5.1 vCPU-minutes."]}}